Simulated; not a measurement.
{"formula": "InSn", "space_group": "P2_1/m", "property": "Mössbauer parameters", "of": {"nucleus": "119Sn"}, "method": {"name": "r²SCAN", "program": "dft", "known_error": "In our tests its isomer shifts missed 27 measured ones by 0.12 mm/s on average, and its splittings were typically a quarter off, and too large for tin(II)."}, "notes": ["The parameters are for atoms at rest. Velocities are for the γ ray of 23.87 keV. The splitting has the sign of eQVzz, for the excited level's tabulated quadrupole moment Q of −132 mb (Stone, IAEA, INDC(NDS)-0833, 2021).", "The isomer shift is against CaSnO₃ or SnO₂, from the density at the nucleus by a straight line that is fitted to the measured shifts of 27 sites. How well it ranks similar crystals hasn't been tested.", "Spin–orbit coupling is left out, which can move the gradients at and beside In and Sn. In our tests it moved some heavy elements' by next to nothing, and Bi's in Bi₂Se₃ by over half.", "The remaining notes are on the crystal's structure and ground state.", "r²SCAN puts grey tin, the reference for Sn, about 0.1 eV per atom too far below white tin, the metal (against the real difference in Mehl et al., arXiv:2010.07168). So a metal's formation energy can be about 0.1 eV too high for each Sn atom, as our fit to measured intermetallics also finds, with a wide scatter. That changes its energy above the hull only where elemental Sn is a competing phase."], "caution": "The crystal's structure or ground state is in some doubt; see the notes after the results.", "values": {"sites": {"Sn": {"isomer_shift_mm_per_s": 2.53, "quadrupole_splitting_mm_per_s": 0.48, "Vzz_1e21_V_per_m2": -5.84, "asymmetry": 0.07, "Vzz_axis": "along a (towards a neighbouring Sn)"}}}, "structure": {"cell": {"a": 3.031, "b": 5.525, "c": 6.491, "beta": 90.29}, "sites": [["In", "2e", 0.5013, 0.25, 0.3787], ["Sn", "2e", 0.4991, 0.25, 0.8778]], "relaxed_in": "r²SCAN", "starting_structure": "a calculated one from the Alexandria database"}, "ground_state": {"method": "r²SCAN", "program": "dft", "energy_above_hull_meV_per_atom": 67, "magnetic_order": "none"}, "notes_on_the_results": {"notes": ["By Löwdin's projections, Sn's valence shell holds 1.52 s and 2.39 p electrons, of which the p orbital along the axis of Vzz holds 0.83 electrons, and the two across it 0.78 each on average. These counts move charge from anions to cations, so they compare only between sites with like neighbours, and to about 0.03 electron. In our tests an imbalance of under 0.2 electron followed the gradient poorly. In a few test crystals an s electron was worth about +3.6 mm/s of shift, and a p electron −0.4.", "The remaining notes are on the crystal's structure and ground state.", "The crystal's relaxation moved far from the starting structure.", "The crystal's structure is within 0.1 Å of space group Pmma."]}, "run_times": {"this_property": ["r²SCAN single point with electric field gradients, 2 runs (4 atoms): 9 s (3,600 k-points) and 33 s (9,000 k-points) on 16 vCPUs (AMD EPYC).", "r²SCAN single point (4 atoms, 2,040 k-points): 9 s on 16 vCPUs (AMD EPYC).", "Together these used 14 vCPU-minutes."]}}